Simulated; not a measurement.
{"formula": "MgSeO4", "space_group": "Cmce", "property": "band gap", "method": {"name": "HSE06, without phonons or spin–orbit coupling, but for the values that name the coupling", "program": "dft", "known_error": "In our tests on crystals other than halides to which it gave 4 to 6 eV, HSE06 missed 14 measured band gaps by 0.4 eV on average, nearly always too narrow, and 28 edges of absorption by as much, either way."}, "notes": ["HSE06's band edges were sought on its k-mesh, at points where the ground state's bands lie at or near their edges, and where its own levels pointed to a narrower gap. So a place that symmetry doesn't fix is usually taken from those bands, and is only rough.", "Coordinates of k are in the reciprocal axes of the conventional cell."], "structure": {"cell": {"a": 6.677, "b": 13.315, "c": 6.311}, "sites": [["Mg", "8f", 0, 0.1072, 0.1345], ["Se", "8f", 0, 0.1296, 0.6023], ["O", "8f", 0, 0.0517, 0.8075], ["O", "8f", 0, 0.2413, 0.7043], ["O", "16g", 0.1879, 0.1099, 0.4395]], "relaxed_in": "r²SCAN", "starting_structure": "a guess, made by putting other elements into another crystal's structure, and relaxing or resizing it with learned potentials"}, "values": {"band_gap_eV": 5.24, "gap_type": "indirect", "valence_top_at": "near k = (0, 0, 0.43)", "conduction_bottom_at": "Γ", "least_direct_gap_eV": 5.42, "least_direct_gap_at": "Γ", "band_gap_with_spin_orbit_eV": 5.24}, "ground_state": {"method": "r²SCAN", "program": "dft", "energy_above_hull_meV_per_atom": 59, "band_gap_eV": 3.96, "magnetic_order": "none"}, "notes_on_the_results": {"notes": ["Spin–orbit coupling doesn't change the gap in r²SCAN on this structure, and so is taken not to change HSE06's.", "The remaining notes are on the crystal's structure and ground state.", "The crystal lies 59 meV per atom above another structure of this formula, one from the Materials Project in space group Cmcm."]}, "run_times": {"this_property": ["HSE06 single point with band energies (24 atoms, 3×3×3 k-mesh, bands at 6 k-points): 30 s on 16 vCPUs (Intel Xeon).", "r²SCAN+SOC single point with band energies (24 atoms, 36 k-points, with a search for the band edges over many further k-points): 31 s on 16 vCPUs (Intel Xeon).", "Together these used 16 vCPU-minutes.", "Of these, the runs added for a study of the band edges with spin–orbit coupling (methods run: r²SCAN+SOC) used 8.3 vCPU-minutes.", "A calculation may also rest on runs that weren't added for it."]}}